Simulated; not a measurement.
{"formula": "Cs2LiH3", "space_group": "Cmcm", "property": "effective masses", "method": {"name": "r²SCAN without spin–orbit coupling or phonons, as the bare bands' conductivity masses, averaged over each edge's carriers at 300 K", "program": "The DFT code and BoltzTraP2 26.3.1", "known_error": "We have no test on bands as narrow as its holes', whose masses depend strongly on the functional, and whose real carriers often hop as small polarons, while in our tests the electrons' masses of 12 semiconductors were 8% off HSE06's."}, "notes": ["A carrier's mass is the harmonic mean over directions.", "The distance to the next band is the least at one k-point, among the states within 0.1 eV of the edge.", "Coordinates of k are in the reciprocal axes of the conventional cell.", "The remaining notes are on the crystal's structure and ground state.", "The gap in r²SCAN is typically 20 to 30% too narrow, by our tests."], "values": {"electron_mass_mₑ": 0.78, "electron_masses_by_direction_mₑ": {"along b": 0.7, "along a": 0.82, "along c": 0.83}, "electron_density_of_states_mass_mₑ": 1.9, "effective_density_of_conduction_states_at_300_K_per_cm3": 6.5e+19, "conduction_bottom_at": "near k = (0.47, 0.5, 0.45)", "distance_to_the_next_conduction_band_eV": 0.0, "hole_mass_mₑ": 3.5, "hole_masses_by_direction_mₑ": {"along c": 2.9, "along a": 3.0, "along b": 5.5}, "hole_density_of_states_mass_mₑ": 6.1, "effective_density_of_valence_states_at_300_K_per_cm3": 3.8e+20, "valence_top_at": "near k = (0, 0, 0.33)", "distance_to_the_next_valence_band_eV": 0.0}, "structure": {"cell": {"a": 13.979, "b": 6.652, "c": 6.26}, "sites": [["Cs", "8g", 0.147, 0.243, 0.25], ["Li", "4c", 0, 0.8288, 0.25], ["H", "4a", 0, 0, 0], ["H", "8g", 0.126, 0.7075, 0.25]], "relaxed_in": "r²SCAN", "starting_structure": "a calculated one from the Alexandria database"}, "ground_state": {"method": "r²SCAN", "program": "dft", "energy_above_hull_meV_per_atom": 23, "magnetic_order": "none"}, "run_times": {"this_property": ["r²SCAN single point with band energies, 2 runs (12 atoms, 36 k-points): 7 s (bands at 2 k-points) and 20 s (bands at 42 k-points) on 4 vCPUs (Intel Xeon).", "r²SCAN single point with band energies, 5 runs (12 atoms, 36 k-points): from 11 s (bands at 253 k-points) to 26 s (bands at 320 k-points) on 16 vCPUs (Intel Xeon), summing to 76 s.", "BoltzTraP2, band interpolation and Boltzmann transport (12 atoms, 8 bands, 743 irreducible k-points): 17 s on 4 vCPUs (Intel Xeon).", "Together these used 23 vCPU-minutes."]}}